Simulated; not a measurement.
{"formula": "Ir2HfSn", "space_group": "P6_3/mmc", "property": "optical response and colour of a metal", "method": {"name": "r²SCAN", "program": "dft", "known_error": "In our tests on 21 metals, its reflectance near 633 nm missed the measured one by 4 percentage points in the median, but by 19 to 28 in copper, TiN and AuAl₂, and in an earlier test by 38 in VN."}, "notes": ["The spectrum is that of independent particles, without local fields or spin–orbit coupling. The free electrons' damping isn't calculated, but taken as 0.1 eV. The transitions between bands are smeared by 0.1 eV, and their lifetimes, which would smooth peaks and dips, are left out.", "A reflectance is a flat surface's at normal incidence, and the colour is that of its mirror reflection in daylight. They and ε are means over polarisations. The film is free-standing and has that mean ε, and the sunlight is AM1.5G. The sphere is far smaller than the wavelength, and a value for a range is a mean over photon energy. The dip is the lowest clear local minimum from 390 to 750 nm, and its place is only rough.", "The lowest plasmon is taken as the first energy at which ε₁ rises through zero with an ε₂ under 2, or under 5 if that zero is sharp. The strongest peak of energy loss can lie far higher. Over 8 eV ε₁ often grazes zero, so the plasmon can be many eV wide, and another zero could have counted. Its energy hasn't been tested against measurement."], "values": {"unscreened_plasma_energy_of_free_electrons_eV": 4.44, "least_unscreened_plasma_energy_over_polarisations_eV": 3.55, "polarisation_of_plasmon_and_onset": "across c", "lowest_plasmon_eV": 13.81, "interband_onset_eV": null, "reflectance_percent": {"450 nm": 49, "550 nm": 45, "633 nm": 44, "650 nm": 43}, "permittivity_at_633_nm": {"ε1": 9.2, "ε2": 17}, "dip_in_reflectance": {"wavelength_nm": 670, "reflectance_percent": 42}, "interband_ε2": {"0.5 eV": 28, "0.75 eV": 40, "1 eV": 21, "1.25 eV": 15, "1.5 eV": 16, "2 eV": 17, "3 eV": 14, "5 eV": 9.5}, "colour_CIELAB": {"L*": 74, "a*": -2, "b*": -3, "C*": 3}, "sunlight_absorbed_by_an_opaque_piece_percent": 49, "daylight_through_a_10_nm_film_percent": 24, "width_of_hyperbolic_range_eV": 0.0, "absorption_of_a_small_sphere_in_water_um2_per_um3": {"400 to 700 nm": 10, "700 to 1350 nm": 7.3}, "mean_interband_ε2_from_800_to_2500_nm": 25}, "structure": {"cell": {"a": 4.377, "c": 8.693}, "sites": [["Hf", "2c", "1/3", "2/3", 0.25], ["Ir", "4f", "1/3", "2/3", 0.5967], ["Sn", "2a", 0, 0, 0]], "relaxed_in": "r²SCAN", "starting_structure": "a guess, made by putting other elements into a known structure and scaling its cell"}, "ground_state": {"method": "r²SCAN", "program": "dft", "energy_above_hull_meV_per_atom": 139, "magnetic_order": "none"}, "notes_on_the_results": {"notes": ["The free electrons' plasma energy is 4.44 eV (4.8 across c and 3.6 along c). The plasmon is given for light polarised across c, where the crystal conducts best. That polarisation's ε₁ first rises through zero at 1.18 eV, but with an ε₂ of 18 that is too damped to count as a plasmon. The lowest zero that is sharp, or has little loss, is the plasmon at 13.81 eV.", "Up to 8 eV, the mean ε₂ of the transitions between bands has local peaks of 40 at 0.7 eV, 20 at 2.4 eV and 18 at 3.6 eV. For light polarised across c, the ε₂ of the transitions between bands is already over 1 at 0.3 eV, the lowest energy that is looked at, so no onset is given. A clear window, in which it stays under 1 just above the plasmon, is looked for only where the plasmon lies under 5 eV.", "At 633 nm, by axis, ε is 10 + 22i across c and 6.9 + 6.6i along c. Depending on the polarisation, it reflects 51% across c and 30% along c, a contrast of 21 points.", "The absorption of a small sphere of it in water has no strong, clear peak between 0.5 and 5 eV, but rises to 43 μm² per μm³ by 5 eV. The sphere's plasmon needs ε₁ near −3.5 and a small ε₂.", "From 4.88 eV to 5.90 eV, ε₁ is negative for one polarisation and positive for another, and that is the widest of several such stretches. But to count as hyperbolic it has to be larger in size than ε₂ in both, and no such range is 0.05 eV wide. Within that stretch it comes nearest at 5.76 eV, where ε is 2.3 + 10i across c and −1.0 + 9.1i along c."]}, "run_times": {"this_property": ["r²SCAN single point with independent-particle optics (8 atoms, 500 k-points, 149 bands, k·p interpolation between the k-points): 96 s on 4 vCPUs (AMD EPYC)."]}}